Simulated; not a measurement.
{"fragment": "(CH3)3CNH", "formula": "C4H10N", "face": "Mo₃Si(110)", "about": "Part of a network of reactions for the thermal atomic layer deposition of Mo3Si on itself. The slab was cut from the crystal at rev-vdW-DF2's lattice (a = 4.891 Å), and is 6.7 Å thick, with its lowest 44% of atoms held and Si outermost. In rev-vdW-DF2 it had the lowest surface energy of 15 endings of 5 low-index faces that aren't polar, each in its smallest cell, at chemical potentials midway between those of the film's equilibria with its two neighbouring solids. In rev-vdW-DF2's tests of this slab with Cl, CO and an adatom, a finer k-mesh than the energies' moved an energy of adsorption by up to 0.008 eV (0.5%), a wider cell (where the site was the same) by 0.005 eV (0.3%), and more held layers by 0.05 eV (3.1%), where the percentages are of those energies' mean size.", "method": "Plane-wave PAW DFT. rev-vdW-DF2 made the structures and vibrations, from starts that learned potentials proposed, and r²SCAN+rVV10, optB88-vdW and RPBE are single points on those structures. optB88-vdW is close kin to rev-vdW-DF2, so their agreement shows little, and RPBE has no dispersion, so it binds large fragments too weakly. A star marks what is adsorbed. Each fragment is alone in its cell on a clean face, where a film that grows is crowded and rough. Energies are electronic, with no zero-point energy unless they say so. The slab is Mo48Si24, with its lowest 32 atoms held, in a cell of 1.35 nm² by 25 Å, with a dipole correction. Its k-mesh is 2×2 shifted for structures and 3×3 shifted for energies, which are extrapolated from a Gaussian smearing of 0.2 eV. Each energy had a search for lower electronic states. rev-vdW-DF2's also tested for a magnet, and the other methods have spin only where it found one. Free molecules and solids were relaxed in rev-vdW-DF2 too, in cells and meshes of their own, and each method has one cutoff for them and the slab. Atoms count as bonded within 1.22 times the sum of their covalent radii plus 0.1 Å, and hollows of different stacking aren't told apart. Wavenumbers are with the slab held still, so by the reduced mass the stretch of a bond to one of its atoms is too low, by up to about half where that atom is much the lighter.", "search": "The learned potential PET-MAD relaxed 112 starts, which were made by docking it at random sites. It then tried 96 changes to the lowest. Another learned potential relaxed 144 more starts. DFT relaxed 3 of the proposed structures.", "known_errors": ["Against 9 binding energies of H, O and small molecules on Ru, Rh and Ir, derived from measurements, the mean absolute error was 0.33 eV (29% of the mean size) in rev-vdW-DF2, 0.49 (43%) in r²SCAN+rVV10, 0.33 (29%) in optB88-vdW and 0.29 (25%) in RPBE. In rev-vdW-DF2, all of them were too strong. RPBE's error is mostly that of NH₃ and two alkanes, which it binds too weakly or not at all. In rev-vdW-DF2, 7 differences between them of over 0.2 eV (0.61 on average) were 25% off, and 100% had the right sign. So rev-vdW-DF2 missed our pass mark (0.2 eV and 25%, with differences under 50% off and 85% right in sign). Trends between faces are barely tested. No measured case had a halogen, a precursor or a large ligand, or was on Mo or a compound.", "A random 75 early fragments were searched again, about three times as hard and from another seed. In rev-vdW-DF2 that found a state over 0.1 eV lower (3% of a mean formation energy) in 6 of them, by at most 0.8 eV. The larger ones among them had had about 50 to 65 starts on PET-MAD, where later ones have 112."], "formation_energy_eV": {"reaction": "4 CH4(g) + NH3(g) → (CH3)3CNH* + 4.5 H2(g)", "rev-vdW-DF2": 1.53, "r²SCAN+rVV10": 1.83, "optB88-vdW": 1.46, "RPBE": 3.23, "range": "1.77 eV, 88% of their mean size (0.37 eV without RPBE)", "signs": "agree"}, "in_rev-vdW-DF2": {"bonded": "N to 1 Mo and 1 Si", "bonds_to_the_slab_Å": {"N14–Si(s)": [1.83], "N14–Mo(s)": [2.35]}, "own_bonds_Å": {"C1–C5": 1.53, "C5–C6": 1.53, "C5–C10": 1.54, "C5–N14": 1.51}, "bader_charge_e": -0.69, "bader_charges_e": {"C1": 0.01, "C5": 0.32, "C6": 0.02, "C10": 0.02, "N14": -1.39}, "work_function_eV": {"clean": 4.7, "with_it": 4.18}, "d_band_centre_of_the_bonded_atoms_when_clean_eV": -0.28, "largest_move_of_a_slab_atom_Å": 0.08, "wavenumbers_cm-1": "42 62 69 163 184 229 243 280 294 353 376 455 491 585 756 800 873 902 920 934 1006 1016 1166 1169 1209 1328 1349 1350 1378 1418 1426 1427 1442 1452 1459 2925 2929 2934 2995 2996 3001 3007 3011 3016 3278", "structure_Å": "C1 0.00 0.00 2.89; H2 -0.86 -0.37 2.31; H3 0.90 -0.54 2.54; H4 -0.16 -0.26 3.95; C5 0.16 1.51 2.76; C6 -1.08 2.23 3.28; H7 -1.98 1.91 2.73; H8 -1.23 2.01 4.35; H9 -0.99 3.32 3.17; C10 1.41 1.96 3.53; H11 1.54 3.06 3.46; H12 1.31 1.71 4.60; H13 2.31 1.47 3.13; N14 0.36 1.93 1.32; H15 0.62 2.93 1.34; Mo(s) -1.05 1.98 -0.56; Si(s) 1.38 1.09 0.06"}, "run_times": ["a search for a fragment's poses with the learned potential PET-MAD (87 atoms): 468 s on 16 vCPUs (AMD EPYC).", "relaxations with a learned potential, and not DFT (87 atoms): 19 s on one shared H100.", "rev-vdW-DF2 relaxation of a slab, 4 runs (72 to 87 atoms): 31 to 416 s each on 16 vCPUs (AMD EPYC, Intel Xeon).", "rev-vdW-DF2 single point on a slab, with a search for lower electronic states, 3 runs (72 to 87 atoms): 15 to 427 s each on 16 vCPUs (AMD EPYC, Intel Xeon).", "r²SCAN+rVV10 single point on a slab, with a search for lower electronic states, 2 runs (72 to 87 atoms): 108 to 400 s each on 16 vCPUs (AMD EPYC, Intel Xeon).", "optB88-vdW single point on a slab, with a search for lower electronic states, 2 runs (72 to 87 atoms): 43 to 509 s each on 16 vCPUs (AMD EPYC, Intel Xeon).", "RPBE single point on a slab, with a search for lower electronic states, 2 runs (72 to 87 atoms): 35 to 57 s each on 16 vCPUs (AMD EPYC).", "rev-vdW-DF2 force constants of an adsorbate by finite differences in the DFT code, 3 runs (87 atoms): 449 to 635 s each on 16 vCPUs (AMD EPYC, Intel Xeon)."]}